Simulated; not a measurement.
{"subject": "Diffusion of Cl along the coincidence interface of Rh(111) with N-terminated wurtzite AlN(000-1)", "series": ["Solutes and the host's own atoms diffusing along the coincidence interface of Rh(111) with N-terminated wurtzite AlN(000-1), in which the moving element changes", "Diffusion of Cl along interfaces of Rh (fcc), in which the liner or cap changes"], "method": "Plane-wave PAW r²SCAN, at a cutoff of 510 eV, with no spin–orbit coupling, zero-point energy, tunnelling or entropy. The periodic cell has 156 sites and one defect, 9.3 Å from its images. Its size is fixed, as are the atoms at its second interface, 15.3 Å away through the Rh and 10.3 Å on the other side. The perfect crystal's cell has 108 sites, and meshes that are about as dense. A learned potential proposed the defect's forms and the hops between them, some of several atoms at once, from 4.5 Å into the Rh, where heights are negative, to 1.0 Å beyond the interface. The guest wasn't tried on the sites of the AlN or inside that, where it may lie lower. An optimiser of ours then relaxed on r²SCAN's forces the forms that might be lowest, and the forms and saddles of the lowest routes, aiming at 0.03 eV/Å, on 6 k-points and with a Gaussian smearing of 0.25 eV. Those runs had no spin. It passed by those of the host's hops that the potential, corrected by the case's DFT results, put about 0.3 eV or more under their route's top. For some lesser hop it found only a path that stays under the route's top, and no saddle. Hops in which atoms pass from site to site in a ring round the cell were left out. Each relaxed hop was traced from end to end, in steps that move no atom by more than about 1 Å, so a short one may have no points but its ends and its top. No frequencies were calculated. Each energy is a single point on 30 k-points, with a search for lower electronic states, extrapolated from a smearing of 0.15 eV. There the program solves a few k-points and interpolates to the rest, and the search's trials take a coarser mesh. The other methods are such single points on r²SCAN's deciding structures, on 30 k-points, scaled to their own volume of Rh: PBEsol (480 eV, lengths × 0.9943) and RPBE (480 eV, lengths × 1.0142). Lengths, charges and moments are r²SCAN's. A route is a chain of hops that carries Cl on without end, at least partly along the named direction, and its migration barrier is its highest point over that defect's lowest form. A guest and its vacancy or extra atom travel together, within about half the cell's width, so routes on which they part are left out. Each activation energy counts from the lowest state in its own cell, so where the interface binds the mover it can have a higher one than the crystal and still carry more. An activation energy adds the cost of forming that defect from the lowest state of Cl in the same cell, with the host's atoms taken from or given to the perfect crystal.", "known_errors": "In random cases without a gap, a second search, twice as hard and on another potential, changed the easiest direction's value by 0.03 eV on average (2% of the mean value), and by over 0.1 eV in 4 of 32, and the other direction's by 0.02 eV on average (1% of the mean value), and by over 0.1 eV in 3 of 32. In tests, mostly of metals' grain boundaries, a new search in a cell of about twice the area changed the easiest direction's value by 0.15 eV on average (8% of the mean value), and by over 0.1 eV in 7 of 12, and the other direction's by 0.13 eV on average (6% of the mean value), and by over 0.1 eV in 3 of 11. One ordered boundary or interface at 0 K isn't a real one, which is more disordered and has many routes.", "lab_check": "This sort missed its lab check, of activation energies along wires' interfaces. Differences between liners or caps were off by 0.39 eV, or 128% of their measured size. Real liners and caps are often amorphous, and ours are crystals.", "clean_interface": {"method": "r²SCAN", "surface_cells_of_wire_and_partner": [4, 3], "angle_between_their_shortest_lattice_vectors_deg": 30.0, "wire_strain_percent": 0, "partner_principal_strains_percent": [-0.1, -0.1], "wire_thickness_A": 15.3, "partner_thickness_A": 10.3, "wire_atoms_in_a_full_layer": 12, "wire_atoms_added_at_the_interface": 0, "wires_outer_layers": [{"atoms": 12, "spacing_from_the_partners_first_layer_A": 2.05}], "pairs_across_the_interface": {"Rh-Al": {"shortest_A": 2.76, "within_3.16_A": {"pairs_per_nm2": 12.0, "mean_A": 2.76}}, "Rh-N": {"shortest_A": 2.16, "within_2.56_A": {"pairs_per_nm2": 12.0, "mean_A": 2.16}}}, "work_of_separation_J_m2": 3.17, "work_of_parting_one_layer_within_the_wire_J_m2": 4.23, "found_by": "learned potentials' searches over translations and the number of the wire's atoms, with the lowest forms relaxed in r²SCAN. The orientation and termination were chosen, and the interface was kept sharp."}, "doubts": ["Some of these results are doubtful; see the notes after them."], "in_the_perfect_crystal": [{"defect": "Cl on a site", "searched": {"PET-MAD": {"starts": 5, "forms": 1}, "r²SCAN": {"forms": 1}}, "forms": [{"form": "A", "Cl": {"neighbours_A": {"Rh": [2.41, 2.41, 2.41, 2.41]}, "next_atom_beyond_those_A": 2.79, "Voronoi_volume_A3": 14.2, "from_the_nearest_Rh_site_A": 0.52, "Bader_charge_e": -0.4}, "over_the_lowest_form_eV": {"r²SCAN": 0.0}}], "lowest_form_over_the_lowest_state_of_Cl_here_eV": {"r²SCAN": 0.0, "PBEsol": 0.0, "RPBE": 0.0}}, {"defect": "Cl in place of Rh, with one Rh vacancy", "searched": {"PET-MAD": {"starts": 20, "forms": 5, "paths": 13}, "r²SCAN": {"forms": 2, "paths": 1, "further_tops_looked_at": 1}}, "forms": [{"form": "A", "Cl": {"neighbours_A": {"Rh": [2.36, 2.36, 2.36, 2.37]}, "next_atom_beyond_those_A": 3.04, "Voronoi_volume_A3": 17.0, "from_the_nearest_Rh_site_A": 1.34, "Bader_charge_e": -0.42}, "emptiest_Rh_site_before_it_was_emptied": {"neighbours_A": {"Rh": [2.69, 2.69, 2.69, 2.69, 2.69, 2.69, 2.69, 2.69, 2.69, 2.69, 2.69, 2.69]}, "next_atom_beyond_those_A": 3.8, "Voronoi_volume_A3": 13.7}, "nearest_atom_to_that_site_now_A": 1.35, "Cl_to_that_A": 1.35, "over_the_lowest_form_eV": {"r²SCAN": 0.0}}, {"form": "B", "Cl": {"neighbours_A": {"Rh": [2.41, 2.41, 2.42, 2.42]}, "next_atom_beyond_those_A": 2.76, "Voronoi_volume_A3": 14.3, "from_the_nearest_Rh_site_A": 0.54, "Bader_charge_e": -0.41}, "emptiest_Rh_site_before_it_was_emptied": {"neighbours_A": {"Rh": [2.69, 2.69, 2.69, 2.69, 2.69, 2.69, 2.69, 2.69, 2.69, 2.69, 2.69, 2.69]}, "next_atom_beyond_those_A": 3.8, "Voronoi_volume_A3": 13.7}, "nearest_atom_to_that_site_now_A": 2.59, "Cl_to_that_A": 4.21, "over_the_lowest_form_eV": {"r²SCAN": 1.24}}], "lowest_form_over_the_lowest_state_of_Cl_here_eV": {"r²SCAN": 0.44, "PBEsol": 0.79, "RPBE": 0.46}, "main_hops": [{"hop": 1, "between_forms": ["A", "B"], "atoms_that_move_A": [["Rh", 2.57], ["Cl", 1.02]], "Cl_at_the_top": {"neighbours_A": {"Rh": [2.35, 2.37, 2.38, 2.38, 2.45]}, "next_atom_beyond_those_A": 2.99, "Voronoi_volume_A3": 15.2, "Bader_charge_e": -0.4}, "top_over_its_two_ends_eV": {"r²SCAN": [2.29, 1.04]}, "top_over_the_lowest_form_eV": {"r²SCAN": 2.29}}], "lowest_route_in_any_direction": {"hops_in_a_repeat": 4, "repeat_A": 2.69, "highest_hop": 1, "migration_barrier_eV": {"r²SCAN": 2.29, "PBEsol": 2.39, "RPBE": 2.13}}}, {"defect": "Cl as an interstitial, or on a site beside an interstitial Rh atom", "searched": {"PET-MAD": {"starts": 44, "forms": 3, "paths": 24}, "r²SCAN": {"forms": 2, "paths": 1}}, "forms": [{"form": "A", "Cl": {"neighbours_A": {"Rh": [2.15, 2.15, 2.15, 2.15, 2.15, 2.15]}, "next_atom_beyond_those_A": 3.34, "Voronoi_volume_A3": 9.9, "from_the_nearest_Rh_site_A": 1.9, "Bader_charge_e": -0.42}, "over_the_lowest_form_eV": {"r²SCAN": 0.0}}, {"form": "B", "Cl": {"neighbours_A": {"Rh": [2.06, 2.06, 2.06, 2.06]}, "next_atom_beyond_those_A": 3.18, "Voronoi_volume_A3": 11.9, "from_the_nearest_Rh_site_A": 1.65, "Bader_charge_e": -0.31}, "over_the_lowest_form_eV": {"r²SCAN": 0.41}}], "lowest_form_over_the_lowest_state_of_Cl_here_eV": {"r²SCAN": 2.51, "PBEsol": 2.51, "RPBE": 2.36}, "main_hops": [{"hop": 1, "between_forms": ["B", "A"], "atoms_that_move_A": [["Cl", 1.65]], "Cl_at_the_top": {"neighbours_A": {"Rh": [2.04, 2.04, 2.04, 2.41, 2.61, 2.61, 2.62]}, "next_atom_beyond_those_A": 3.12, "Voronoi_volume_A3": 11.1, "Bader_charge_e": -0.4}, "top_over_its_two_ends_eV": {"r²SCAN": [0.95, 1.36]}, "top_over_the_lowest_form_eV": {"r²SCAN": 1.36}}], "lowest_route_in_any_direction": {"hops_in_a_repeat": 2, "repeat_A": 2.69, "highest_hop": 1, "migration_barrier_eV": {"r²SCAN": 1.36, "PBEsol": 1.51, "RPBE": 1.23}}}], "at_the_interface": [{"defect": "Cl on a site", "searched": {"PET-MAD": {"starts": 20, "forms": 4}, "r²SCAN": {"forms": 1}}, "forms": [{"form": "A", "Cl": {"height_A": -1.35, "neighbours_A": {"Rh": [2.48, 2.49, 2.49, 2.53, 2.54, 2.54]}, "next_atom_beyond_those_A": 2.9, "Voronoi_volume_A3": 14.1, "from_the_nearest_Rh_site_A": 0.25, "Bader_charge_e": -0.39}, "over_the_lowest_form_eV": {"r²SCAN": 0.0}}], "lowest_form_over_the_lowest_state_of_Cl_here_eV": {"PBEsol": 0.0}}, {"defect": "Cl in place of Rh, with one Rh vacancy", "searched": {"PET-MAD": {"starts": 96, "forms": 61, "paths": 305}, "r²SCAN": {"forms": 11, "paths": 8, "further_tops_looked_at": 24}}, "forms": [{"form": "A", "Cl": {"height_A": -1.26, "neighbours_A": {"Rh": [2.31, 2.34, 2.36]}, "next_atom_beyond_those_A": 2.62, "Voronoi_volume_A3": 16.0, "from_the_nearest_Rh_site_A": 0.53, "Bader_charge_e": -0.39}, "emptiest_Rh_site_before_it_was_emptied": {"height_A": -1.0, "neighbours_A": {"N": [2.16], "Rh": [2.57, 2.65, 2.68, 2.69, 2.69, 2.7, 2.7, 2.74, 2.81], "Al": [2.76]}, "next_atom_beyond_those_A": 3.19, "Voronoi_volume_A3": 13.4}, "nearest_atom_to_that_site_now_A": 1.87, "Cl_to_that_A": 2.31, "over_the_lowest_form_eV": {"r²SCAN": 0.0}}, {"form": "B", "Cl": {"height_A": -1.22, "neighbours_A": {"Rh": [2.29, 2.33, 2.35]}, "next_atom_beyond_those_A": 2.68, "Voronoi_volume_A3": 15.9, "from_the_nearest_Rh_site_A": 1.06, "Bader_charge_e": -0.43}, "emptiest_Rh_site_before_it_was_emptied": {"height_A": -1.1, "neighbours_A": {"Rh": [2.57, 2.57, 2.57, 2.61, 2.61, 2.61, 2.81, 2.81, 2.81], "N": [2.79, 2.79, 2.79], "Al": [3.21, 3.21, 3.21]}, "next_atom_beyond_those_A": 3.74, "Voronoi_volume_A3": 13.8}, "nearest_atom_to_that_site_now_A": 1.78, "Cl_to_that_A": 1.78, "over_the_lowest_form_eV": {"r²SCAN": 0.01}}, {"form": "C", "Cl": {"height_A": -1.35, "neighbours_A": {"Rh": [2.48, 2.48, 2.48, 2.49, 2.49, 2.49]}, "next_atom_beyond_those_A": 3.0, "Voronoi_volume_A3": 14.4, "from_the_nearest_Rh_site_A": 0.25, "Bader_charge_e": -0.38}, "emptiest_Rh_site_before_it_was_emptied": {"height_A": -1.1, "neighbours_A": {"Rh": [2.57, 2.57, 2.57, 2.61, 2.61, 2.61, 2.81, 2.81, 2.81], "N": [2.79, 2.79, 2.79], "Al": [3.21, 3.21, 3.21]}, "next_atom_beyond_those_A": 3.74, "Voronoi_volume_A3": 13.8}, "nearest_atom_to_that_site_now_A": 2.26, "Cl_to_that_A": 5.38, "over_the_lowest_form_eV": {"r²SCAN": 0.06}}, {"form": "D", "Cl": {"height_A": -1.34, "neighbours_A": {"Rh": [2.44, 2.44, 2.49, 2.51, 2.51, 2.53]}, "next_atom_beyond_those_A": 2.9, "Voronoi_volume_A3": 13.9, "from_the_nearest_Rh_site_A": 0.25, "Bader_charge_e": -0.4}, "emptiest_Rh_site_before_it_was_emptied": {"height_A": -1.0, "neighbours_A": {"N": [2.16], "Rh": [2.57, 2.65, 2.68, 2.69, 2.69, 2.7, 2.7, 2.74, 2.81], "Al": [2.76]}, "next_atom_beyond_those_A": 3.19, "Voronoi_volume_A3": 13.4}, "nearest_atom_to_that_site_now_A": 1.84, "Cl_to_that_A": 4.64, "over_the_lowest_form_eV": {"r²SCAN": 0.68}}, {"form": "E", "Cl": {"height_A": -1.3, "neighbours_A": {"Rh": [2.4, 2.43, 2.52, 2.53, 2.55, 2.57, 2.71, 3.02, 3.07], "N": [2.8, 3.06, 3.09], "Al": [2.83]}, "next_atom_beyond_those_A": 3.47, "Voronoi_volume_A3": 13.6, "from_the_nearest_Rh_site_A": 0.59, "Bader_charge_e": -0.45}, "emptiest_Rh_site_before_it_was_emptied": {"height_A": -1.1, "neighbours_A": {"Rh": [2.57, 2.57, 2.57, 2.61, 2.61, 2.61, 2.81, 2.81, 2.81], "N": [2.79, 2.79, 2.79], "Al": [3.21, 3.21, 3.21]}, "next_atom_beyond_those_A": 3.74, "Voronoi_volume_A3": 13.8}, "nearest_atom_to_that_site_now_A": 2.33, "Cl_to_that_A": 4.65, "over_the_lowest_form_eV": {"r²SCAN": 0.85}}], "lowest_form_over_the_lowest_state_of_Cl_here_eV": {"r²SCAN": 0.0, "PBEsol": 0.21, "RPBE": 0.0}, "main_hops": [{"hop": 1, "between_forms": ["B", "D"], "atoms_that_move_A": [["Rh", 2.77], ["Cl", 1.79], ["Rh", 0.83]], "Cl_at_the_top": {"height_A": -1.34, "neighbours_A": {"Rh": [2.37, 2.41, 2.47, 2.51, 2.58, 2.59]}, "next_atom_beyond_those_A": 2.87, "Voronoi_volume_A3": 14.5, "Bader_charge_e": -0.41}, "top_over_its_two_ends_eV": {"r²SCAN": [1.54, 0.88]}, "top_over_the_lowest_form_eV": {"r²SCAN": 1.56}}, {"hop": 2, "between_forms": ["B", "E"], "atoms_that_move_A": [["Rh", 2.79], ["Rh", 2.6]], "Rh_at_the_top": {"height_A": -1.15, "neighbours_A": {"Rh": [2.35, 2.4, 2.44, 2.45, 2.62], "N": [2.64, 2.91, 2.97], "Al": [2.73]}, "next_atom_beyond_those_A": 3.04, "Voronoi_volume_A3": 15.2, "Bader_charge_e": 0.12}, "top_over_its_two_ends_eV": {"r²SCAN": [1.98, 1.15]}, "top_over_the_lowest_form_eV": {"r²SCAN": 2.0}}], "lowest_route_along_[-101]": {"hops_in_a_repeat": 8, "repeat_A": {"[-101]": 2.69, "[1-21]": 4.65}, "highest_hop": 2, "migration_barrier_eV": {"r²SCAN": 2.0, "PBEsol": 2.34, "RPBE": 1.91}}, "lowest_route_along_[1-21]": {"hops_in_a_repeat": 8, "repeat_A": {"[-101]": 2.69, "[1-21]": 4.65}, "highest_hop": 2, "migration_barrier_eV": {"r²SCAN": 2.0, "PBEsol": 2.34, "RPBE": 1.91}}}, {"defect": "Cl as an interstitial, or on a site beside an interstitial Rh atom", "not_calculated": "The learned potential put this defect's forms, and any routes that it found, over 1 eV above another's."}], "result": {"in the perfect crystal": {"carried_in_r²SCAN_by": "Cl in place of Rh, with one Rh vacancy", "activation_energy_eV": {"r²SCAN": 2.73, "PBEsol": 3.18, "RPBE": 2.6}}, "along [-101]": {"carried_in_r²SCAN_by": "Cl in place of Rh, with one Rh vacancy", "activation_energy_eV": {"r²SCAN": 2.0, "PBEsol": 2.55, "RPBE": 1.91}}, "along [1-21]": {"carried_in_r²SCAN_by": "Cl in place of Rh, with one Rh vacancy", "activation_energy_eV": {"r²SCAN": 2.0, "PBEsol": 2.55, "RPBE": 1.91}}, "segregation_energy_eV_negative_if_bound": {"r²SCAN": -1.68, "PBEsol": -1.6, "RPBE": -1.66}, "easiest_top_over_the_lowest_state_in_the_perfect_crystal_eV": {"r²SCAN": 0.32, "PBEsol": 0.95, "RPBE": 0.24}, "easiest_direction_less_the_perfect_crystal_eV": {"r²SCAN": -0.73, "PBEsol": -0.63, "RPBE": -0.69}, "agreement": "The methods agree on the sign. In r²SCAN, PBEsol and RPBE the activation energy is lower along the interface. They span 0.10 eV, or 14% of the largest.", "with_the_segregation_energy_counted": {"about": "That difference plus the segregation energy is the change in the activation energy of the flux of Cl, while it's dilute and in equilibrium with the perfect crystal. A strongly bound one soon fills its sites, and then gains less.", "easiest_direction_less_the_perfect_crystal_eV": {"r²SCAN": -2.41, "PBEsol": -2.23, "RPBE": -2.35}, "agreement": "The methods agree on the sign. In r²SCAN, PBEsol and RPBE that flux has a lower activation energy along the interface. They span 0.18 eV, or 7% of the largest."}, "log10_rates": {"about": "The common logarithm of (kT/h) exp(−E/kT), per second, with that activation energy as E. The prefactor is assumed, and entropies and correlation are left out, so it may be off by a few powers of ten.", "at_100_C": {"easiest direction": {"r²SCAN": -14.1, "PBEsol": -21.5, "RPBE": -12.9, "spread": 8.6}, "perfect crystal": {"r²SCAN": -24.0, "PBEsol": -30.1, "RPBE": -22.2, "spread": 7.9}}, "at_400_C": {"easiest direction": {"r²SCAN": -1.8, "PBEsol": -5.9, "RPBE": -1.2, "spread": 4.7}, "perfect crystal": {"r²SCAN": -7.3, "PBEsol": -10.7, "RPBE": -6.3, "spread": 4.4}}}}, "structures": {"of": "Cl in place of Rh, with one Rh vacancy, at the interface, relaxed in r²SCAN", "cell_A": [[8.0621, 4.6546, 0.0], [-8.0621, 4.6546, 0.0], [0.0, 0.0, 25.6194]], "interface_at_z_A": 12.81, "symbols": "N N N Al Al Al N N N Al Al Al N N N Al Al Al Rh Rh Rh Rh Rh Rh Rh Rh Rh Rh Rh Rh N N N Al Al Al N N N Al Al Al N N N Al Al Al N N N Al Al Al N N N Al Al Al N N N Al Al Al N N N Al Al Al N N N Al Al Al N N N Al Al Al Rh Rh Rh Rh Rh Rh Rh Rh Rh Rh Rh Rh Rh Rh Rh Rh Rh Rh Rh Rh Rh Rh Rh Rh Rh Rh Rh Rh Rh Rh Rh Rh Rh Rh Rh Rh Rh Rh Rh Rh Rh Rh Rh Rh Rh Rh Rh Rh Rh Rh Rh Rh Rh Rh Rh Rh Rh Rh Rh Rh Rh Rh Rh Rh Rh Rh Rh Rh Rh Rh Cl", "lowest_form_A": [[1.8, 0.0, 21.26], [4.48, 1.54, 21.26], [1.78, 3.1, 21.26], [-0.02, 3.1, 21.89], [2.7, 4.63, 21.89], [2.7, 1.57, 21.89], [-0.89, 4.66, 21.26], [1.8, 6.2, 21.26], [-0.9, 7.75, 21.26], [-2.71, 7.75, 21.89], [0.01, 9.29, 21.89], [0.01, 6.22, 21.89], [4.48, 4.66, 21.26], [7.17, 6.2, 21.26], [4.47, 7.75, 21.26], [2.67, 7.75, 21.89], [5.39, 9.29, 21.89], [5.39, 6.22, 21.89], [0.9, 3.1, 24.29], [2.24, 0.77, 24.29], [4.92, 0.77, 24.29], [3.58, 3.1, 24.24], [-1.79, 7.76, 24.29], [-0.45, 5.42, 24.29], [2.24, 5.43, 24.29], [0.9, 7.75, 24.24], [3.59, 7.76, 24.29], [4.93, 5.42, 24.29], [7.61, 5.43, 24.29], [6.27, 7.75, 24.24], [-0.17, 3.1, 13.8], [-0.08, 0.01, 13.86], [2.58, 1.51, 13.83], [-0.99, 4.65, 14.41], [4.38, 1.57, 14.37], [1.66, 3.1, 14.28], [-0.96, 4.65, 16.31], [4.41, 1.56, 16.28], [1.71, 3.1, 16.23], [-0.06, 3.1, 16.87], [2.62, 4.64, 16.84], [2.62, 1.56, 16.85], [-0.03, 3.1, 18.77], [2.65, 4.64, 18.76], [2.65, 1.55, 18.76], [-0.92, 4.65, 19.36], [4.45, 1.55, 19.36], [1.76, 3.1, 19.36], [-2.73, 7.75, 13.82], [-2.78, 4.68, 13.89], [-0.08, 6.18, 13.86], [-3.68, 9.27, 14.36], [1.72, 6.21, 14.39], [-0.96, 7.75, 14.39], [-3.65, 9.29, 16.28], [1.73, 6.21, 16.29], [-0.95, 7.75, 16.29], [-2.74, 7.75, 16.87], [-0.05, 9.3, 16.88], [-0.05, 6.2, 16.88], [-2.72, 7.75, 18.77], [-0.03, 9.3, 18.78], [-0.03, 6.2, 18.78], [-3.62, 9.3, 19.36], [1.76, 6.2, 19.36], [-0.93, 7.75, 19.36], [2.64, 7.75, 13.82], [2.58, 4.68, 13.84], [5.28, 6.17, 13.89], [1.72, 9.3, 14.39], [7.07, 6.19, 14.42], [4.42, 7.75, 14.4], [1.73, 9.29, 16.29], [7.1, 6.2, 16.31], [4.43, 7.75, 16.3], [2.64, 7.75, 16.88], [5.31, 9.31, 16.87], [5.31, 6.19, 16.88], [2.66, 7.75, 18.78], [5.34, 9.31, 18.78], [5.34, 6.2, 18.78], [1.76, 9.31, 19.36], [7.14, 6.2, 19.36], [4.45, 7.75, 19.36], [2.28, 2.31, 0.84], [0.92, 4.65, 0.86], [-1.79, 4.64, 0.84], [-0.42, 2.34, 0.84], [3.63, 1.54, 3.04], [2.28, 3.87, 3.03], [-0.4, 3.88, 3.03], [0.94, 1.55, 3.03], [-0.39, 0.77, 5.24], [3.65, 3.1, 5.22], [0.96, 3.09, 5.23], [2.31, 0.76, 5.23], [-1.7, 4.65, 7.43], [-0.35, 2.32, 7.43], [2.32, 2.32, 7.4], [0.99, 4.66, 7.42], [-0.32, 3.9, 9.61], [0.98, 1.54, 9.64], [3.72, 1.49, 9.57], [2.31, 3.86, 9.52], [2.4, 0.86, 11.79], [-0.35, 0.59, 11.84], [-0.41, 6.96, 0.84], [-1.77, 9.3, 0.86], [-4.47, 9.3, 0.84], [-3.1, 6.99, 0.85], [0.95, 6.2, 3.03], [-0.4, 8.52, 3.03], [-3.09, 8.53, 3.03], [-1.75, 6.21, 3.03], [-3.06, 5.42, 5.24], [0.96, 7.75, 5.24], [-1.72, 7.75, 5.23], [-0.39, 5.43, 5.22], [-4.38, 9.31, 7.4], [-3.05, 6.97, 7.42], [-0.37, 6.97, 7.42], [-1.7, 9.31, 7.42], [-3.01, 8.58, 9.57], [-1.72, 6.19, 9.66], [1.02, 6.2, 9.62], [-0.37, 8.48, 9.64], [-1.99, 7.73, 11.81], [-0.32, 5.6, 11.83], [-2.84, 5.12, 11.86], [1.03, 7.76, 11.71], [4.96, 6.96, 0.84], [3.61, 9.3, 0.86], [0.9, 9.3, 0.85], [2.27, 7.0, 0.84], [6.32, 6.2, 3.03], [4.97, 8.52, 3.03], [2.28, 8.53, 3.04], [3.63, 6.2, 3.03], [2.3, 5.43, 5.22], [6.34, 7.75, 5.23], [3.65, 7.75, 5.24], [4.99, 5.43, 5.22], [0.98, 9.3, 7.43], [2.33, 6.96, 7.42], [5.02, 6.98, 7.43], [3.67, 9.29, 7.44], [2.33, 8.55, 9.6], [3.71, 6.2, 9.65], [6.42, 6.22, 9.64], [5.04, 8.48, 9.65], [3.52, 7.75, 11.83], [5.16, 5.74, 11.84], [2.42, 5.34, 11.81], [6.97, 7.72, 11.86], [3.08, 3.09, 11.55]], "top_of_the_easiest_route_A": [[1.8, 0.0, 21.26], [4.48, 1.54, 21.26], [1.78, 3.1, 21.26], [-0.02, 3.1, 21.89], [2.7, 4.63, 21.89], [2.7, 1.57, 21.89], [-0.89, 4.66, 21.26], [1.8, 6.2, 21.26], [-0.9, 7.75, 21.26], [-2.71, 7.75, 21.89], [0.01, 9.29, 21.89], [0.01, 6.22, 21.89], [4.48, 4.66, 21.26], [7.17, 6.2, 21.26], [4.47, 7.75, 21.26], [2.67, 7.75, 21.89], [5.39, 9.29, 21.89], [5.39, 6.22, 21.89], [0.9, 3.1, 24.29], [2.24, 0.77, 24.29], [4.92, 0.77, 24.29], [3.58, 3.1, 24.24], [-1.79, 7.76, 24.29], [-0.45, 5.42, 24.29], [2.24, 5.43, 24.29], [0.9, 7.75, 24.24], [3.59, 7.76, 24.29], [4.93, 5.42, 24.29], [7.61, 5.43, 24.29], [6.27, 7.75, 24.24], [-0.08, 3.07, 13.9], [0.0, -0.03, 13.85], [2.66, 1.47, 13.84], [-0.92, 4.63, 14.41], [4.45, 1.54, 14.38], [1.75, 3.02, 14.37], [-0.91, 4.63, 16.32], [4.46, 1.53, 16.3], [1.77, 3.06, 16.29], [-0.01, 3.07, 16.89], [2.69, 4.6, 16.88], [2.68, 1.51, 16.87], [-0.0, 3.08, 18.78], [2.68, 4.63, 18.78], [2.68, 1.53, 18.77], [-0.9, 4.64, 19.36], [4.48, 1.53, 19.36], [1.79, 3.08, 19.36], [-2.65, 7.71, 13.87], [-2.72, 4.65, 13.89], [0.01, 6.14, 13.84], [-3.55, 9.24, 14.45], [1.82, 6.12, 14.38], [-0.86, 7.71, 14.38], [-3.57, 9.26, 16.34], [1.8, 6.16, 16.28], [-0.88, 7.72, 16.3], [-2.67, 7.72, 16.89], [0.01, 9.27, 16.89], [0.01, 6.17, 16.88], [-2.68, 7.73, 18.79], [0.0, 9.28, 18.79], [0.01, 6.19, 18.78], [-3.58, 9.29, 19.36], [1.8, 6.18, 19.36], [-0.89, 7.74, 19.37], [2.73, 7.67, 13.79], [2.73, 4.54, 13.9], [5.38, 6.14, 13.96], [1.8, 9.21, 14.36], [7.16, 6.15, 14.45], [4.5, 7.72, 14.42], [1.79, 9.25, 16.28], [7.17, 6.16, 16.34], [4.48, 7.73, 16.32], [2.69, 7.72, 16.88], [5.36, 9.29, 16.88], [5.38, 6.17, 16.9], [2.69, 7.73, 18.78], [5.37, 9.29, 18.78], [5.37, 6.19, 18.79], [1.8, 9.29, 19.36], [7.17, 6.18, 19.36], [4.48, 7.74, 19.36], [2.25, 2.32, 0.83], [0.89, 4.66, 0.85], [-1.82, 4.66, 0.84], [-0.44, 2.35, 0.84], [3.58, 1.57, 3.02], [2.24, 3.89, 3.02], [-0.45, 3.9, 3.01], [0.9, 1.57, 3.02], [-0.45, 0.81, 5.22], [3.58, 3.14, 5.21], [0.9, 3.13, 5.2], [2.24, 0.8, 5.23], [-1.79, 4.7, 7.38], [-0.44, 2.37, 7.39], [2.24, 2.36, 7.38], [0.89, 4.7, 7.35], [-0.5, 3.97, 9.5], [0.88, 1.51, 9.57], [3.61, 1.58, 9.57], [2.22, 3.92, 9.49], [2.46, 0.96, 11.8], [-0.24, 0.44, 11.83], [5.91, 3.16, 11.83], [-0.44, 6.97, 0.84], [-1.79, 9.32, 0.85], [-4.5, 9.32, 0.84], [-3.13, 7.01, 0.84], [0.9, 6.22, 3.01], [-0.45, 8.55, 3.02], [-3.14, 8.56, 3.02], [-1.8, 6.23, 3.01], [-3.14, 5.47, 5.23], [0.9, 7.79, 5.21], [-1.8, 7.8, 5.19], [-0.45, 5.47, 5.19], [-4.49, 9.37, 7.42], [-3.15, 7.04, 7.4], [-0.47, 7.04, 7.37], [-1.8, 9.35, 7.41], [-3.17, 8.6, 9.61], [-1.86, 6.26, 9.62], [0.82, 6.23, 9.49], [-0.49, 8.52, 9.61], [-0.43, 5.9, 11.8], [-2.81, 5.16, 11.86], [1.93, 6.32, 11.66], [4.94, 6.98, 0.84], [3.58, 9.32, 0.86], [0.88, 9.31, 0.84], [2.25, 7.01, 0.83], [6.28, 6.23, 3.02], [4.92, 8.55, 3.02], [2.24, 8.56, 3.03], [3.58, 6.23, 3.02], [2.25, 5.47, 5.19], [6.27, 7.79, 5.21], [3.59, 7.79, 5.23], [4.93, 5.47, 5.22], [0.89, 9.34, 7.42], [2.24, 7.02, 7.39], [4.93, 7.02, 7.43], [3.58, 9.34, 7.42], [2.21, 8.56, 9.63], [3.61, 6.27, 9.65], [6.31, 6.28, 9.64], [4.92, 8.56, 9.62], [3.59, 7.98, 11.8], [5.3, 5.86, 11.93], [3.37, 4.34, 11.91], [7.21, 7.77, 11.89], [1.45, 3.03, 11.52]]}, "notes_on_the_results": {"doubts": ["For Cl in place of Rh, with one Rh vacancy, at the interface: in this narrow cell it can travel through its periodic image, by a closed row of displaced atoms or by leaving a part of itself behind, which is no lone defect's route. Such forms, and the hops whose proposed paths do so, were set aside. "]}, "run_times": ["search for forms and paths on the learned potential PET-MAD, 28 runs (107 to 156 atoms): 3 to 1,641 s each on 8 vCPUs (AMD EPYC, Intel Xeon).", "search for forms and paths on the learned potential PET-MAD, 3 runs (155 to 157 atoms): 514 to 9,142 s each on 16 vCPUs (AMD EPYC, Intel Xeon).", "force constants on the learned potential PET-MAD, from which DFT's optimiser starts, 10 runs (155 to 156 atoms): 49 to 213 s each on 8 vCPUs (AMD EPYC, Intel Xeon).", "r²SCAN relaxations of forms, paths and saddles in the DFT code, 19 runs (155 to 156 atoms): 12 to 227 s each on one H100.", "r²SCAN single point, with a search for lower electronic states, in the DFT code, 10 runs (108 to 156 atoms): 38 to 67 s each on one H100.", "PBEsol stresses of the perfect crystal, for its lattice, in the DFT code (1 atoms): 6 s on 16 vCPUs (AMD EPYC).", "PBEsol single point, with a search for lower electronic states, in the DFT code, 9 runs (107 to 156 atoms): 23 to 31 s each on one H100.", "RPBE stresses of the perfect crystal, for its lattice, in the DFT code (1 atoms): 5 s on 16 vCPUs (AMD EPYC).", "RPBE single point, with a search for lower electronic states, in the DFT code, 9 runs (107 to 156 atoms): 22 to 36 s each on one H100.", "r²SCAN single point, with a search for lower electronic states, in the DFT code (156 atoms): 51 s on one H200.", "PBEsol single point, with a search for lower electronic states, in the DFT code, 2 runs (108 to 156 atoms): 21 to 25 s each on one H200.", "RPBE single point, with a search for lower electronic states, in the DFT code, 2 runs (108 to 156 atoms): 22 to 27 s each on one H200.", "r²SCAN relaxations of forms, paths and saddles in the DFT code, 7 runs (107 to 109 atoms): 291 to 2,468 s each on 8 vCPUs (AMD EPYC, Intel Xeon).", "r²SCAN single point, with a search for lower electronic states, in the DFT code, 6 runs (107 to 109 atoms): 354 to 1,252 s each on 16 vCPUs (AMD EPYC, Intel Xeon)."]}